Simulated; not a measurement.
{"formula": "BaTi2O5", "space_group": "Pnma", "property": "point defect", "of": {"defect": "interstitial Ti"}, "method": {"name": "HSE06 supercell at one k-point, with the atoms held where r²SCAN left them after a search in PBEsol, and corrected for its size", "program": "VASP 6.6.1, with our DFT code for the band gap and the permittivities, and pydefect 0.10.1 for the correction", "known_error": "This sort of defect wasn't checked systematically, but donors' levels deeper than 0.1 eV were 0.3 eV from measured ones on average, and anion vacancies' 0.5 eV."}, "notes": ["Charges from +4 to +2 were calculated, in a supercell of 96 atoms whose images lie 10.3 Å apart. There, at one mean-value k-point, away from Γ, VASP relaxed eight defect structures with PBEsol, and then, with r²SCAN, the best at each charge that the defect held. A relaxation stops, often at its first step in the second functional, once it is predicted to gain under 4 meV more in the first or 8 meV in the second, and that gain is counted. One that runs out of steps may have up to 50 meV left. The size correction (after Kumagai and Oba) uses a static permittivity of 15 to 25 by axis.", "Where Ti has a partly filled d or f shell, its levels are less sure, since its structures and spins are r²SCAN's, and a hybrid too can misplace such a shell.", "Each charge's spin was chosen in PBEsol, at a k-point that splits degenerate levels, so a higher one may be the true one. Only its likeliest places were calculated, so a lower one may have been missed. Only the nearest neighbours are listed, so longer bonds may be left out.", "In such a compound of Ti, HSE06's gap may be too wide as well as too narrow, and the levels' depths err with it.", "The remaining notes are on the crystal's structure and ground state.", "In a wide-gap oxide of Ti, V, Nb, Ta, Mo or W, the gap in r²SCAN is typically 0 to 15% below the measured edge of absorption, by our tests."], "caution": "Some of these results are doubtful; see the notes after them.", "values": {"host_band_gap_eV": 4.54, "stable_charges": null, "transition_levels": [{"charges": "+4/+3", "above_valence_band_eV": 3.32, "below_conduction_band_eV": 1.21}, {"charges": "+3/+1", "above_valence_band_eV": null, "below_conduction_band_eV": null}, {"charges": "+1/0", "above_valence_band_eV": null, "below_conduction_band_eV": null}]}, "structure": {"cell": {"a": 10.304, "b": 3.919, "c": 10.913}, "sites": [["Ba", "4c", 0.05, 0.25, 0.177], ["Ti", "4c", 0.1468, 0.25, 0.5923], ["Ti", "4c", 0.2662, 0.25, 0.8974], ["O", "4c", 0.0996, 0.25, 0.9246], ["O", "4c", 0.1992, 0.25, 0.417], ["O", "4c", 0.2654, 0.25, 0.7201], ["O", "4c", 0.3258, 0.25, 0.0694], ["O", "4c", 0.4893, 0.25, 0.8508]], "relaxed_in": "r²SCAN", "starting_structure": "a calculated one from the Materials Project"}, "ground_state": {"method": "r²SCAN", "program": "our DFT code", "energy_above_hull_meV_per_atom": 1, "magnetic_order": "none"}, "notes_on_the_results": {"notes": ["VASP then ran HSE06 on three of the defect's structures and on the perfect cell, with the atoms held. Those are the states that were stable in r²SCAN or might become so, and the hybrid hasn't tested any other charge. The valence-band top is the perfect cell's highest level, moved by r²SCAN's step from its k-point to the true top, and the gap of 4.5 eV is HSE06's by our DFT code.", "As the Fermi level rises through the gap, the defect's charge seems to go from +4 to +3, then +1, then 0. (+4/+3) lies 3.32 eV above the valence-band top and 1.21 eV below the conduction-band bottom. (+3/+1) isn't settled: at a charge of +1, its electron might trap itself in so polar a crystal, and no distortion that would trap it was calculated. (+1/0) isn't settled: at a charge of +1, its electron might trap itself in so polar a crystal, and no distortion that would trap it was calculated. It isn't known whether the defect can turn negative.", "Counting from the valence-band top, the study from r²SCAN's energies, in the same gap, has (+4/+3) at 3.31 eV; (+3/+2) not settled; (+2/+1) not settled; (+1/0) not settled. That study's energy at a charge of +3 isn't plain r²SCAN's, whose self-interaction tends to spread a carrier. The trapped electron's energy is taken from its orbital, as calculated in the same structure without that carrier. Not all of that study's levels are settled.", "At a charge of +4, it has 5 O at 1.81 to 2.07 Å, and one O atom has moved 1.4 Å towards it. At a charge of +3, with one unpaired electron and 76% of the atoms' spin on one Ti, it has 5 O at 1.89 to 2.08 Å, and one O atom has moved 1.3 Å towards it. At a charge of +2, it has 4 O at 1.89 to 2.04 Å.", "With self-interaction taken out, the study in r²SCAN traps an electron 1.23 eV from the conduction-band bottom, at a charge of +3. Methods can differ by half an eV or more on such a carrier, even on one structure."]}, "run_times": {"this_property": ["Our DFT code, r²SCAN single point (32 atoms, 24 k-points): 22 s on 4 vCPUs (AMD EPYC).", "Our DFT code, HSE06 single point with band energies (32 atoms, 12 k-points, bands at 1 k-point): 1.8 min on 16 vCPUs (AMD EPYC).", "Our DFT code, r²SCAN single point with band energies (32 atoms, 48 k-points, bands at 4 k-points): 11 s on 16 vCPUs (AMD EPYC).", "Our DFT code, r²SCAN DFPT Γ-point phonons, permittivity and Born charges with their ground state (32 atoms, 24 k-points, further k-points of its own for the field's response): 1.7 min on 16 vCPUs (AMD EPYC).", "pydefect, finite-size charge corrections, 20 runs: 2 to 3 s each on 4 vCPUs (AMD EPYC), summing to 47 s.", "Its runs, timed or not, include those on the perfect crystal, and the semilocal search for the defect's structures."]}}